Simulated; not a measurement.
{"title": "HBr breaking its H–Br bond, on bare Ni(100)", "sort": "an etchant's dissociation", "process": "chemical etching, by neutral molecules or atoms in a vacuum, with no ions, light or solvent", "equation": "the surface + HBr(g) → Br (on 4 Ni) + H (on 4 Ni)", "notation": "A star marks an atom that is bound to the rest of the solid, a dot a dangling bond, and (g) one molecule or atom in the gas.", "surface": "bare Ni(100).", "molecules": ["HBr, hydrogen bromide"], "series": [{"series": "A molecule breaks one of its bonds on a bare surface (the surface: bare Ni(100))", "what_changes": "the etchant", "here": "HBr"}, {"series": "A molecule breaks one of its bonds on a bare surface (the etchant: HBr)", "what_changes": "the surface and its site", "here": "bare Ni(100)"}], "method": {"slab": "The slab was cut from the bulk crystal, with 4 atomic layers. The lowest 2 are held at the bulk's places. For this record DFT relaxed all but the 32 held atoms of the slab's 64 (Ni₆₄), in a periodic cell of 9.80 by 9.80 Å at 90° (0.96 nm²) that is 22.5 Å high.", "dft": "Plane-wave PAW DFT, with a cutoff of 510 eV (around which the plane waves fade out), a 3×3 mesh of k-points centred on Γ, Gaussian smearing of 0.2 eV and a dipole correction. Each gas is one molecule in a box, at the same cutoff. Structures were converged on r²SCAN+rVV10's own forces, to 0.03 eV/Å unless a doubt says otherwise, by our optimiser, in which a learned potential only chooses the next point. Each energy is then a single point with a search for lower electronic states, magnetic ones included. That search keeps the metal's magnetic order.", "search": "Paths were searched with the potential PET-MAD (PET-MAD-S 1.6, learned from r²SCAN without spin), with D3(BJ) added. From 2 choices of reacting atoms it relaxed 80 poses with the bonds half made, tried to climb from 11 of them to saddles, and drove the bonds from 10 other starts, and found 10 paths, repeats included. One of the lowest paths was then tried in DFT. A lower path, or another reaction altogether, may exist. Any barrier between the gas and the path's start wasn't searched for in DFT. Beside those counts, a second search from 29 new starts, with another learned potential, offered DFT no further path. The lowest product was sought from poses of the whole gas, and then by 391 relaxations in another learned potential, with the fragments set down at random sites or as in like cases' products. DFT relaxed 4 of the forms that those searches gave. The times that are listed leave out those searches' runs on the potentials.", "zero_point_terms": "They are harmonic, from the vibrations of 4 atoms at and around the reacting bonds, with all the others held.", "warnings": "The optimiser's points go through the program's interface for dynamics, which can warn of a trajectory's energy whenever the search jumps to an unrelated structure. A real change of electronic state at a given structure shows against its single point, and is then listed as a doubt."}, "known_errors": ["This sort of step hasn't been checked against measurements. Where 17 saddles from the same search were set against experiments, mostly for small molecules on silicon and metals, r²SCAN+rVV10's energy from the gas was off by 0.38 eV on average (70% of their mean size), and too low in 16. In a related check of 14 measured bonds of H, O, Cl and I atoms to metals, r²SCAN+rVV10 overbound by a mean 12% (28% in the four with a halogen), where RPBE erred by 5%.", "In a random 44 steps with a whole barrier, a harder search from another seed moved that by a mean 0.04 eV (3%), and lowered no highest saddle by over 0.05 eV, but in two it found only a barrier 0.3 or 0.5 eV (5 or 48%) higher. Of eight with a partial or stray path, it lowered one by 1.05 eV (75% of those barriers' mean). Of 11 with no barrier, it gave a saddle in one. ", "Energies are electronic ones, extrapolated to no smearing, with no zero-point, thermal or entropy terms and no spin–orbit coupling. They hold for this slab and coverage, and the slab's size wasn't varied for this case."], "reacting_bonds": {"mechanism_searched": "One H–Br bond parts. The halves were drawn towards open atoms of the surface, but are free to end anywhere, or to part further.", "site_and_mechanism": "with Br drawn to Ni and H to Ni", "bonds_to_break": ["Br65–H66"], "pairs_that_the_search_drew_together": ["Ni49–Br65", "Ni50–H66"]}, "outcome": "No barrier was found along this path. DFT followed it downhill to the reacted state. It starts 0.25 eV below the reactants apart, with the gas's nearest atom 3.3 Å from one of the surface's.", "values": [{"quantity": "barrier from the path's start to its end", "definition": "No saddle was found, in r²SCAN+rVV10. The other methods didn't test that.", "eV": {"r²SCAN+rVV10": 0.0}}, {"quantity": "reaction energy", "definition": "The energy of the path's end less that of the reactants apart. It's negative where the step releases energy. The product is the minimum in which this path ends, and may not be the lowest.", "eV": {"r²SCAN+rVV10": -2.94, "rev-vdW-DF2": -2.48, "RPBE": -1.78}, "zero_point_term_to_add_eV": {"r²SCAN+rVV10": -0.03}}], "notes": ["A separate search over sites and conformers found no product of this equation alone that lies more than 0.05 eV below this path's."], "states": {"about": "All of these are r²SCAN+rVV10's, unless a key names another method. An atom's number is its place in the cell, and a bonded neighbour is any atom within about 1.3 times the sum of the covalent radii, which at a saddle can be a mere contact. Energies count from the surface before the step, with any arriving gas far away. Stiff vibrations are the harmonic ones above 1300 cm⁻¹, of the atoms around the reacting bonds alone. Atoms' moments are Hirshfeld's. Where a molecule has no bound empty level, its LUMO is a state of its box. A d band's centre is taken from 10 eV below the Fermi level to 5 eV above. The dipole is the whole cell's, and is positive where its positive end is on top.", "in_order": [{"state": "the surface before the step", "is": "a minimum", "bonded_neighbours_Å": {"Ni49": "8 Ni at 2.41 to 2.45", "Ni50": "8 Ni at 2.41 to 2.45"}, "bader_charges_e": {"Ni49": -0.01, "Ni50": -0.01}, "moments_muB": {"cell": 48.78, "Ni49": 0.77, "Ni50": 0.78}, "work_function_eV": 5.03, "d_band_centres_from_the_fermi_level_eV": {"Ni49": -1.76, "Ni50": -1.77}, "cell's_moment_by_method_muB": {"r²SCAN+rVV10": 48.8, "rev-vdW-DF2": 42.5, "RPBE": 43.7}, "dipole_e_Å": 0.0}, {"state": "the arriving gas", "is": "a molecule of HBr", "lengths_Å": {"Br65–H66": 1.42}, "stiff_vibrations_per_cm": [2637], "bonded_neighbours_Å": {"Br65": "H66 1.42", "H66": "Br65 1.42"}, "bader_charges_e": {"Br65": -0.13, "H66": 0.13}, "homo_lumo_gap_eV": {"r²SCAN+rVV10": 6.8}}, {"state": "the path's start", "is": "no minimum, but the point from which DFT's free relaxation began, as the potential's search placed it", "energy_eV": -0.25, "lengths_Å": {"Br65–H66": 1.42, "Ni49–Br65": 3.73, "Ni50–H66": 3.32}}, {"state": "the path's end", "is": "a minimum", "energy_eV": -2.94, "lengths_Å": {"Br65–H66": 5.01, "Ni49–Br65": 2.48, "Ni50–H66": 1.84}, "bonded_neighbours_Å": {"Ni49": "8 Ni at 2.38 to 2.53, Br65 2.48", "Ni50": "H66 1.84, 8 Ni at 2.40 to 2.46", "Br65": "Ni49 2.48, Ni53 2.49, Ni52 2.49, Ni56 2.49", "H66": "Ni51 1.84, Ni55 1.84, Ni50 1.84, Ni54 1.84"}, "bader_charges_e": {"Ni49": 0.11, "Ni50": 0.05, "Br65": -0.43, "H66": -0.29, "sum over the atoms from the gas": -0.72}, "moments_muB": {"cell": 48.48, "Ni49": 0.75, "Ni50": 0.7, "Br65": 0.08, "H66": -0.02}, "work_function_eV": 4.89, "dipole_e_Å": 0.08, "other_bonds_since_the_reactants": "Ni51–H66, Ni52–Br65, Ni53–Br65, Ni54–H66, Ni55–H66 and Ni56–Br65 formed"}]}, "structures": {"about": "Positions in Å of the reacting groups and the atoms that hold them, with the vacuum along +z. The minima and saddles are r²SCAN+rVV10's. The slab is periodic in its plane, so two bonded atoms may be printed a cell apart.", "the path's start": "Ni49 4.90 4.90 11.20; Ni50 4.90 7.36 11.19; Ni51 4.90 0.00 11.18; Ni52 4.90 2.45 11.18; Ni53 7.36 4.90 11.18; Ni54 7.35 7.35 11.18; Ni55 7.35 0.00 11.18; Ni56 7.35 2.45 11.18; Br65 4.93 6.00 14.77; H66 5.60 7.21 14.44", "the path's end": "Ni49 4.86 4.94 11.23; Ni50 4.91 7.37 11.17; Ni51 4.91 -0.03 11.17; Ni52 4.86 2.41 11.23; Ni53 7.39 4.94 11.23; Ni54 7.34 7.37 11.17; Ni55 7.34 -0.03 11.17; Ni56 7.39 2.41 11.23; Br65 6.13 3.69 12.96; H66 6.12 8.58 11.86"}, "run_times": ["search for the step's paths with the learned potential PET-MAD and D3(BJ) (66 atoms): 335 s on 16 vCPUs (Intel Xeon).", "starts for a second search with the learned potential PET-MAD and D3(BJ) (66 atoms): 311 s on 8 vCPUs (AMD EPYC).", "searches for saddles and their ends with a learned potential, and not DFT (66 atoms): 8 s on one shared H100.", "r²SCAN+rVV10 relaxation, with the learned potential PET-MAD choosing the steps, 5 runs (64 to 66 atoms): 1,720 to 3,675 s each on 16 vCPUs (AMD EPYC 9755, Intel Xeon).", "r²SCAN+rVV10 single point, with a search for lower electronic states, 7 runs (64 to 66 atoms): 1,080 to 2,515 s each on 16 vCPUs (AMD EPYC, AMD EPYC 9755, Intel Xeon, Intel Xeon 6975P-C).", "r²SCAN+rVV10 relaxation of a molecule in the DFT code, with the learned potential PET-MAD choosing the steps (2 atoms): 11 s on 8 vCPUs (AMD EPYC).", "r²SCAN+rVV10 single point of a molecule in the DFT code, with a search for lower electronic states (2 atoms): 13 s on 8 vCPUs (AMD EPYC).", "r²SCAN+rVV10 search for saddles and their ends in the DFT code, with the learned potential PET-MAD choosing the steps (66 atoms): 7,464 s on 16 vCPUs (AMD EPYC).", "rev-vdW-DF2 single point of a molecule in the DFT code, with a search for lower electronic states (2 atoms): 11 s on 8 vCPUs (AMD EPYC).", "RPBE single point of a molecule in the DFT code, with a search for lower electronic states (2 atoms): 6 s on 8 vCPUs (AMD EPYC).", "rev-vdW-DF2 single point, with a search for lower electronic states, 2 runs (64 to 66 atoms): 215 to 319 s each on 16 vCPUs (AMD EPYC, Intel Xeon).", "RPBE single point, with a search for lower electronic states, 2 runs (64 to 66 atoms): 357 to 379 s each on 16 vCPUs (Intel Xeon).", "r²SCAN+rVV10 force constants by finite differences in the DFT code, 2 runs (64 to 66 atoms): 1,885 to 2,198 s each on 16 vCPUs (AMD EPYC).", "r²SCAN+rVV10 force constants by finite differences in the DFT code (2 atoms): 19 s on 8 vCPUs (AMD EPYC)."]}